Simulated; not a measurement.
{"formula": "CuAl2", "space_group": "I4/mcm", "property": "relaxed structure and ground state", "method": {"name": "AM05", "program": "VASP 6.6.1", "in_general": "The crystal is relaxed with density functional theory in VASP, a plane-wave PAW code, using AM05, a GGA functional, with spin. DFT starts from a learned potential's guess (PET-MAD or PET-OMat) where that lies near the starting structure, and from the starting structure too where the guess goes far. A few collinear magnetic orders are tried wherever a moment survives, and the relaxation keeps the starting symmetry unless such an order lowers it. All this is at 0 K, for perfectly ordered crystals, without zero-point energy, spin–orbit coupling, a Hubbard U or long-range dispersion forces. VASP gives the energies, forces and stresses, and our own optimiser moves the atoms and the cell, with the stress corrected for the finite cutoff."}, "values": {"volume_Å3_per_atom": 14.42, "density_g_per_cm3": 4.51, "formation_energy_eV_per_atom": -0.163, "band_gap_eV": 0.0, "magnetic_order": "none"}, "structure": {"cell": {"a": 6.02, "c": 4.776}, "sites": [["Cu", "4a", 0, 0, 0.25], ["Al", "8h", 0.1584, 0.6584, 0]], "relaxed_in": "AM05", "starting_structure": "a measured one from the Crystallography Open Database", "before_relaxation": {"space_group": "I4/mcm", "cell": {"a": 6.067, "c": 4.877}, "sites": [["Cu", "4a", 0, 0, 0.25], ["Al", "8h", 0.1581, 0.6581, 0]]}}, "measured": ["Measured at an unlisted temperature: a = 6.067 Å and c = 4.877 Å (Meetsma et al., Journal of Solid State Chemistry, 1989; COD 9012196). The relaxed volume is 3.6% smaller. In the measured cell, the relaxed fractional coordinates put every atom within 0.01 Å of its measured place."], "notes_on_the_results": {"notes": ["Relaxed CuAl₂: space group I4/mcm, 6 atoms in the primitive cell, 14.42 Å³ per atom, 4.51 g/cm³", "Neighbours: Cu has 2 Cu at 2.39 Å and 8 Al at 2.56 Å. Al has 4 Cu at 2.56 Å and 7 Al (1 at 2.70, 2 at 2.85 and 4 at 3.06 Å).", "Formation energy: −0.163 eV per atom, from fcc Cu (space group Fm-3m) and fcc Al (space group Fm-3m).", "Magnetism: no moments. No lower state came from starting with parallel spins.", "Band gap (AM05): none, so it is a metal. The density of states at the Fermi level, averaged over about 0.1 eV, is 0.32 per eV per atom."]}, "run_times": {"this_calculation": ["VASP, AM05 single point, 4 runs (6 atoms): from 10 s (256 k-points, light settings) to 20 s (256 k-points, spin-polarised, light settings) on 16 vCPUs, summing to 64 s.", "The learned potential PET-OMat, finite-difference Hessian to precondition DFT's relaxation, 2 runs (6 atoms): 8 to 15 s each on 4 vCPUs (AMD EPYC).", "VASP, AM05 relaxation, 2 runs (6 atoms): 32 s (6×6×6 k-mesh, 4 steps) and 2.2 min (8×8×8 k-mesh, 6 steps) on 16 vCPUs.", "VASP, AM05 single point with band energies (6 atoms, 8×8×8 k-mesh, bands at 146 k-points): 36 s on 16 vCPUs (AMD EPYC).", "Together these used 73 vCPU-minutes."]}}